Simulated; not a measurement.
{"formula": "Ag3PoF7", "space_group": "Cm", "property": "refractive index and optical absorption", "method": {"name": "r²SCAN with spin–orbit coupling, by independent particles, with the shift that would give HSE06's gap without the coupling, and without excitons, local fields or phonons", "program": "dft", "known_error": "In our tests it missed 15 measured gaps of compounds of Tl, Pb or Bi by 0.4 eV on average, mostly too low, and eight refractive indices were 4% too high."}, "notes": ["Each transition is smeared by 0.1 eV, which limits how well an onset is placed.", "The remaining notes are on the crystal's structure and ground state.", "Nearly all the compounds of Po from which the hull is built are copies of like elements' compounds, so a missing competing phase is likelier than usual.", "Without spin–orbit coupling, the gap in r²SCAN of a compound of Pb, Bi or Po can be far wider than the real one, as it is in PbTe and Bi₂Te₃.", "With spin–orbit coupling a gap in r²SCAN is usually too narrow, so it needn't be nearer the real one than the gap without."], "caution": "The crystal's structure or ground state is in some doubt; see the notes after the results.", "structure": {"cell": {"a": 7.769, "b": 7.873, "c": 6.412, "beta": 119.89}, "sites": [["Ag", "2a", 0, 0, 0], ["Ag", "4b", -0.0246, 0.2131, 0.3699], ["Po", "2a", 0.4283, 0, 0.871], ["F", "2a", 0.0941, 0, 0.6894], ["F", "2a", 0.3548, 0, 0.1741], ["F", "2a", 0.6621, 0, 0.7876], ["F", "4b", 0.1233, 0.3017, 0.1154], ["F", "4b", 0.3324, 0.204, 0.6157]], "relaxed_in": "r²SCAN", "starting_structure": "a guess, made by putting other elements into another crystal's structure, with its cell estimated from like compounds, by learned potentials and a fit to DFT's volumes"}, "values": {"refractive_index_at_long_wavelengths": 1.8, "electronic_permittivity": 3.25, "refractive_index_at_589_nm": 1.85, "refractive_index_at_589_nm_by_polarisation": {"at 18° from a": 1.84, "along b": 1.84, "at 11° from c": 1.87}, "birefringence_at_long_wavelengths": 0.028, "birefringence_at_589_nm": 0.034, "abbe_number": 22, "onset_of_direct_absorption_at_1_per_μm_eV": 3.79, "onset_above_band_gap_eV": 0.1, "onset_of_direct_absorption_at_10_per_μm_eV": 4.17, "direct_absorption_at_589_nm_per_μm": 0, "efficiency_of_an_ideal_solar_cell_0.5_μm_thick_by_direct_absorption_percent": 0.3}, "ground_state": {"method": "r²SCAN", "program": "dft", "energy_above_hull_meV_per_atom": 0, "magnetic_order": "none"}, "notes_on_the_results": {"notes": ["Every transition is moved up by 1.37 eV, which without the coupling would make the least direct gap 4.00 eV, as in HSE06. The coupling narrows r²SCAN's least direct gap by 0.24 eV, to 2.39 eV, which the shift makes 3.75 eV. It narrows r²SCAN's band gap by 0.26 eV, and the same change turns the 3.95 eV in HSE06 into 3.69 eV.", "Some polarisation reaches 1 per μm at 3.77 eV, and at 3.85 eV all of them do, a spread of 0.08 eV. The first polarisation lies at 14° from c and the last along b, 90° apart.", "Up to 11 eV, the mean ε₂, smoothed by 0.1 eV, has peaks of 2.2 at 5.2 eV and 2.6 at 8.3 eV.", "Without the coupling, by the same functional and shift, absorption would reach 1 per μm at 4.00 eV, which is 0.05 eV above its band gap of 3.95 eV; the spread between polarisations would be 0.10 eV; the index at 589 nm would be 1.81; the Abbe number would be 26.9; a film's efficiency would be 0.0%.", "The remaining notes are on the crystal's structure and ground state.", "The crystal's relaxation moved far from the starting structure."]}, "run_times": {"this_property": ["r²SCAN single point (11 atoms, 60 k-points): 16 s on 4 vCPUs (Intel Xeon).", "HSE06 single point with band energies (11 atoms, 60 k-points, bands at 7 k-points): 74 s on 16 vCPUs (Intel Xeon).", "r²SCAN+SOC single point with band energies (11 atoms, 60 k-points, with a search for the band edges over many further k-points): 4.0 min on 16 vCPUs (Intel Xeon).", "r²SCAN+SOC single point with independent-particle optics (11 atoms, 100 k-points, 2,700-point k-mesh for the optics, 72 empty bands): 32 min on 32 vCPUs (Intel Xeon).", "r²SCAN single point with independent-particle optics (11 atoms, 100 k-points, 2,700-point k-mesh for the optics, 36 empty bands): 5.6 min on 16 vCPUs (Intel Xeon).", "r²SCAN single point with independent-particle optics (11 atoms, 100 k-points, 36 empty bands, k·p interpolation between the k-points): 5.9 min on 4 vCPUs (Intel Xeon).", "Together these used 20 vCPU-hours."]}}